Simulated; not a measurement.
{"formula": "UBi", "space_group": "R-3m", "property": "plasma frequency and Fermi velocity", "method": {"name": "r²SCAN+rVV10", "program": "The DFT code and BoltzTraP2 26.3.1", "known_error": "In our tests on 28 metals, its plasma frequencies missed the measured ones by 13% in the median and were mostly too high, most of all in the magnets Fe and FeSn, at 1.7 and 2.6 times the measured."}, "notes": ["BoltzTraP2 interpolated the bands from 344 irreducible k-points. The sums over the Fermi surface are at 300 K, without spin–orbit coupling. The plasma frequency is Drude's, unscreened. All electrons are taken to have one mean free path λ, which isn't calculated. Correlations that make electrons heavier are left out.", "In reality an actinide's 5f bands are much changed by spin–orbit coupling and by correlation, which are left out, so these figures are only a rough guide wherever those bands reach the Fermi level.", "These are the figures of the magnetic order that is given, and can change much with that order.", "The remaining notes are on the crystal's structure and ground state.", "A partly filled 5f shell has several states in r²SCAN, and a calculation can end in one that is up to 0.1 eV per atom above the lowest, with another gap and another ranking of the magnetic orders. In our tests, r²SCAN's volumes for metals with moments on uranium ran from 4% too small to 7% too large. An order of the 5f electrons can distort a crystal far more here than it really does: in our tests it strained a cubic one by 3.5%.", "DFT can miss strong correlation in the 5f bands of uranium, so the real states at the Fermi level may be quite different.", "r²SCAN+rVV10 can give a metal moments that are too large, or that the real one lacks, and can choose the wrong order."], "caution": "The crystal's structure or ground state is in some doubt; see the notes after the results.", "values": {"plasma_frequency_eV": 1.86, "rms_fermi_velocity_1e5_m_per_s": 4.9, "resistivity_times_mean_free_path_1e-16_ohm_m2": 72.2, "lowest_plasma_frequency_eV": 1.66, "highest_plasma_frequency_eV": 1.94, "resistivity_times_mean_free_path_along_best_axis_1e-16_ohm_m2": 66.1, "resistivity_times_mean_free_path_along_worst_axis_1e-16_ohm_m2": 88.9, "spin_polarisation_of_current_percent": -10}, "structure": {"cell": {"a": 4.443, "c": 11.601}, "sites": [["U", "3a", 0, 0, 0], ["Bi", "3b", 0, 0, 0.5]], "relaxed_in": "r²SCAN+rVV10", "starting_structure": "a measured one from the Crystallography Open Database"}, "ground_state": {"method": "r²SCAN+rVV10", "program": "dft", "energy_above_hull_meV_per_atom": 0, "magnetic_order": "ferromagnetic", "kind_of_order_is_decided_in_this_method": false}, "notes_on_the_results": {"notes": ["The plasma frequency is 1.94 eV in the ab plane and 1.66 along c, with a root mean square of 1.86.", "The resistivity times λ is 66.1 × 10⁻¹⁶ Ω m² in the ab plane and 88.9 along c, with a harmonic mean of 72.2.", "The mean plasma frequency is 1.24 eV for the majority spin and 1.38 eV for the minority spin, which add in squares. In these sums the two spins have 0.11 and 0.07 states per eV and atom, with root-mean-square velocities of 4.22 and 5.78 × 10⁵ m/s. With one relaxation time, the current's spin polarisation is 10%, in favour of the minority spin.", "The remaining notes are on the crystal's structure and ground state.", "The crystal's relaxation began in space group Fm-3m with 2 atoms in the primitive cell, and didn't keep that symmetry.", "The ground state's moments on uranium are the spins alone, without the orbital moments that spin–orbit coupling brings. The real moments on uranium, and their order, may be quite different, and in many such metals they vanish.", "The magnetic order is undecided, since an order that lay near or below parallel spins in rougher runs has no final run on this structure.", "Spin–orbit coupling takes the ground state's density of states at the Fermi level from 0.19 to 0.24 per eV per atom."]}, "run_times": {"this_property": ["r²SCAN+rVV10 single point with band energies, 3 runs (2 atoms, 15×15×15 k-mesh, spin-polarised): from 27 s (bands at 320 k-points) to 30 s (bands at 146 k-points) on 16 vCPUs (AMD EPYC), summing to 86 s.", "BoltzTraP2, band interpolation and Boltzmann transport, 2 runs (2 atoms, 7 bands): 6 s (146 irreducible k-points) and 7 s (344 irreducible k-points) on 4 vCPUs (Intel Xeon).", "Together these used 24 vCPU-minutes."]}}